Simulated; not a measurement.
{"formula": "Ba2MgAs2", "space_group": "Cmc2_1", "property": "doping limits", "method": {"name": "r²SCAN+rVV10 supercells of the charged native defects, at one k-point, corrected for their size, and set against HSE06's band edges", "program": "VASP 6.6.1, with our DFT code for the band edges and the permittivity, and pydefect 0.10.1 for the correction", "known_error": "Where two crystals' limits differed by 0.75 eV or more, the one with the lower value had reached the higher measured carrier density in 26 of 26 p-type pairs, mostly against three oxides, and 36 of 47 n-type ones, and in wide gaps the limits can be too hopeful by 0.7 eV or more."}, "notes": ["The limits are from vacancies of Ba, Mg and As; interstitial Ba, Mg and As; the antisites As on Ba, As on Mg, Ba on As and Mg on As. Net charges are in brackets, with any spin. With its electrons paired, each is taken at its usual charges, or, if it has none, at growing charges of both signs, up to one that is too great for it, and beyond 4 only as far as its ions' full charges lead. Unpaired electrons are tried where one of those states has a level for them. A listed state needn't be the defect's stable one anywhere in the gap, and at a high charge may include carriers that the host traps beside it. The supercell has 50 atoms, and its images lie 12.1 Å apart. There, at one mean-value k-point, away from Γ, VASP relaxed 123 defect structures with PBEsol, and then, with r²SCAN+rVV10, each defect's best at each charge that it held. A relaxation stops, often at its first step in the second functional, once it is predicted to gain under 4 meV more in the first or 8 meV in the second, and that gain is counted. One that runs out of steps may have up to 50 meV left. The size correction (after Kumagai and Oba) uses a static permittivity of 15.2 to 15.7 by axis.", "A limit is the Fermi level at which the first of these native defects costs nothing, and says nothing of whether a dopant dissolves or is shallow.", "The remaining notes are on the crystal's structure and ground state.", "The gap in r²SCAN+rVV10 is typically 20 to 30% too narrow, by our tests."], "caution": "Some of these results are doubtful; see the notes after them.", "structure": {"cell": {"a": 4.58, "b": 17.3, "c": 8.138}, "sites": [["Ba", "4a", 0, 0.0422, 0], ["Ba", "4a", 0, 0.2037, 0.3275], ["Mg", "4a", 0, 0.4072, 0.1411], ["As", "4a", 0, 0.168, 0.7135], ["As", "4a", 0, 0.4437, 0.8031]], "relaxed_in": "r²SCAN+rVV10", "starting_structure": "a calculated one from the Open Quantum Materials Database"}, "values": {"host_band_gap_eV": 1.46, "p_type_limit_above_valence_band_eV": -0.25, "n_type_limit_below_conduction_band_eV": -0.34, "growth_for_these_limits": "the best for each doping"}, "ground_state": {"method": "r²SCAN+rVV10", "program": "our DFT code", "energy_above_hull_meV_per_atom": 0, "magnetic_order": "none"}, "notes_on_the_results": {"notes": ["Aligned by the mean electrostatic potential, HSE06's valence-band top lies 0.23 eV below r²SCAN+rVV10's, and its conduction-band bottom 0.12 eV above r²SCAN+rVV10's, whose gap is 1.11 eV with the supercell's settings. The chemical potentials are bounded by the crystal's competing phases, calculated in our DFT code with r²SCAN+rVV10 at 0 K. Any lower form of its own formula is ignored.", "p-type limit: −0.25 eV, counted from the valence-band top into the gap, and so inside the band. Only with the Fermi level there would interstitial Mg (2+) cost nothing. By HSE06's edges that is too near the edge to tell whether p-type doping is hindered. This is in the growth that favours p-type doping most, with chemical potentials, counted from the elements at 0 K, of −1.54 eV for Ba, −0.95 eV for Mg and −1.17 eV for As, in equilibrium with solid BaMg₂As₂ from the Materials Project and solid Ba₅As₄ (structure by analogy). The limit depends on how stable solid Ba₅As₄ really is, for which only a predicted structure was used.", "In that growth, with the Fermi level at the valence-band top, the formation energies, in the order in which the donors would pin it, are 0.50 eV for interstitial Mg (2+), 0.83 eV for the As vacancy (3+), 0.79 eV for the As vacancy (2+, spin 1/2), 0.80 eV for interstitial Ba (2+), 2.36 eV for Ba on As (4+, spin 1/2), 1.94 eV for As on Mg (3+), 3.29 eV for Ba on As (5+), 1.66 eV for As on Mg (2+, spin 1/2), 2.54 eV for Ba on As (3+), 2.55 eV for interstitial As (3+), 2.68 eV for Mg on As (3+), 0.92 eV for interstitial As (+), 2.22 eV for interstitial As (2+, spin 1/2), 2.88 eV for Mg on As (2+, spin 1/2), 1.48 eV for the As vacancy (+), 3.22 eV for Ba on As (2+, spin 1/2), 1.67 eV for As on Mg (+), 2.04 eV for As on Ba (+), 3.33 eV for Mg on As (+, spin 1) and 4.13 eV for Ba on As (+, spin 1). Where a defect costs more at a greater charge, by these energies it never takes that charge with the Fermi level in the gap. Interstitial Mg (2+) has 4 As at 2.79 to 3.03 Å, 1 Ba at 3.23 Å and 1 Mg at 3.34 Å, and one Ba atom has moved 0.7 Å away from it.", "n-type limit: −0.34 eV, counted from the conduction-band bottom into the gap, and so inside the band. Only with the Fermi level there would the Mg vacancy (2−) cost nothing. This is in the growth that favours n-type doping most, with chemical potentials, counted from the elements at 0 K, of −0.59 eV for Ba, 0.00 eV for Mg and −2.59 eV for As, in equilibrium with elemental Mg and solid BaMg₂As₂ from the Materials Project.", "In that growth, with the Fermi level at the conduction-band bottom, the formation energies, in the order in which the acceptors would pin it, are 0.69 eV for the Mg vacancy (2−), 2.54 eV for Mg on As (3−), 1.70 eV for the Ba vacancy (2−), 1.97 eV for Mg on As (2−, spin 1/2), 1.99 eV for the As vacancy (2−, spin 1/2), 3.69 eV for interstitial As (3−), 3.99 eV for As on Ba (3−), 1.48 eV for the As vacancy (−, spin 1), 2.96 eV for interstitial As (2−, spin 1/2), 4.50 eV for Ba on As (3−), 3.75 eV for Ba on As (2−, spin 3/2), 1.89 eV for Mg on As (−, spin 1), 1.97 eV for the Mg vacancy (−, spin 1/2), 4.64 eV for As on Ba (2−, spin 1/2), 2.37 eV for interstitial As (−), 3.16 eV for Ba on As (−) and 4.98 eV for As on Ba (−). Where a defect costs more at a greater charge, by these energies it never takes that charge with the Fermi level in the gap. Around the Mg vacancy (2−), its 4 nearest As (at first 2.70 to 2.90 Å away) move about 0.25 Å outwards.", "As on Ba (3+), As on Ba (2+), Mg on As (5+) and Mg on As (4+) are left out, since each doesn't hold that charge here, and takes electrons from the valence band or from distant atoms. The As vacancy (3−), As on Ba (5−) and As on Ba (4−) are left out, since each doesn't hold that charge here, and gives electrons to the conduction band or to distant atoms. Whether a defect holds a charge was tested only in PBEsol or r²SCAN, so a state that is left out might be held with the Fermi level between r²SCAN's band edge and HSE06's. Both limits lie beyond r²SCAN's own band edges, so such a state could pin the Fermi level sooner. A hole or an electron in a wide orbital that is made of a band's own states is taken to move with that band's edge from r²SCAN to HSE06. The formation energies above include that change, which is 0.46 eV for Ba on As (5+), 0.12 eV for the As vacancy (2−, spin 1/2), 0.23 eV for the Mg vacancy (−, spin 1/2), 0.24 eV for interstitial As (3−) and 0.12 eV for interstitial As (2−, spin 1/2).", "Another form of this crystal is 2 meV per atom lower, so this one may be unstable to a distortion that this supercell can't hold."]}, "run_times": {"this_property": ["Our DFT code, r²SCAN single point, 2 runs (10 atoms): 12 s (36 k-points) and 25 s (144 k-points) on 4 vCPUs (AMD EPYC).", "Our DFT code, r²SCAN single point with band energies, 2 runs (10 atoms, 36 k-points): 18 s (bands at 17 k-points) and 36 s (bands at 62 k-points) on 4 vCPUs (AMD EPYC).", "Our DFT code, HSE06 single point with band energies (10 atoms, 48 k-points, bands at 2 k-points): 2.8 min on 16 vCPUs (AMD EPYC).", "Our DFT code, r²SCAN single point with band energies (10 atoms, 80 k-points, bands at 4 k-points): 18 s on 4 vCPUs (AMD EPYC).", "Our DFT code, r²SCAN DFPT Γ-point phonons, permittivity and Born charges with their ground state (10 atoms, 80 k-points, further k-points of its own for the field's response): 79 s on 16 vCPUs (AMD EPYC).", "pydefect, finite-size charge corrections, 166 runs: 2 to 4 s each on 4 vCPUs, summing to 6.3 min.", "Its runs, timed or not, include those on the perfect crystal, and any on an element, but not those behind its hull of competing phases."]}}